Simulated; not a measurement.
{"formula": "CuPuCl6", "space_group": "C2/m", "property": "relaxed structure and formation energy", "method": {"name": "r²SCAN+U+rVV10 (U = 3 eV on Cu)", "program": "dft", "known_error": "On oxides, oxysalts and halides of mono- and divalent Cu in our tests, each left out of the fit of its elements' energies, it missed measured formation enthalpies by 0.02 eV per atom on average."}, "notes": ["A learned potential took the relaxation's first steps, and DFT finished it. No distortion of lower symmetry was looked for, except any that an order of spins or orbitals brings, so the crystal may be unstable against one.", "The values with spin–orbit coupling rest on a further run, with no atom moved and the spins started along c. All the others leave it out. With Pa to Cm we haven't tested the coupling's effect on the formation energy against measurement, and it can differ much between functionals and between programs.", "The hull is built from a list of measured and predicted phases of these elements, in the same method. Most of those were relaxed by a learned potential and then loosely by DFT, which in a few left the potential's cell as it was.", "The energies of the metals with a U, and of O₂, F₂ and Cl₂, each have a shift that is fitted to measured formation enthalpies.", "The density takes Pu's mass number as 244.", "A label such as Cl1 counts that element's sites, in the structure's order.", "Our list of phases has no other structure of this formula, so none was compared.", "A partly filled 5f shell has several states in r²SCAN, and a calculation can end in one that is up to 0.1 eV per atom above the lowest, with another gap and another ranking of the magnetic orders.", "The moments on plutonium are the spins alone, without the orbital moment, which opposes the spin and is usually as large or larger. The real moments on plutonium, and their order, may be quite different, or they may vanish.", "Plutonium has no stable isotope, so this crystal is radioactive.", "With spin–orbit coupling a gap in r²SCAN+U+rVV10 is usually too narrow, so it needn't be nearer the real one than the gap without.", "r²SCAN+U+rVV10 can choose the wrong magnetic order, or give one to a crystal that really has none."], "caution": "Some of these results are doubtful; see the notes after them.", "structure": {"cell": {"a": 6.473, "b": 10.535, "c": 6.431, "beta": 110.58}, "sites": [["Cu", "2a", 0, 0, 0], ["Pu", "2d", 0, 0.5, 0.5], ["Cl", "4i", 0.2661, 0, 0.7429], ["Cl", "8j", 0.2139, 0.1572, 0.2246]], "relaxed_in": "r²SCAN+U+rVV10 (U = 3 eV on Cu)", "before_relaxation": {"source": "a calculated one from the Alexandria database", "space_group": "C2/m", "cell": {"a": 6.649, "b": 12.008, "c": 6.656, "beta": 114.07}, "sites": [["Cu", "2a", 0, 0, 0], ["Pu", "2d", 0, 0.5, 0.5], ["Cl", "4i", 0.2766, 0, 0.7251], ["Cl", "8j", 0.2223, 0.1415, 0.2238]]}}, "values": {"formation_energy_eV_per_atom": -1.519, "energy_above_hull_meV_per_atom": 52, "band_gap_eV": 0.99, "gap_is_direct": false, "least_direct_gap_eV": 1.01, "density_g_per_cm3": 4.21, "volume_Å3_per_atom": 25.66, "magnetic_order": "ferrimagnetic", "kind_of_order_is_decided_in_this_method": true, "net_moment_μB_per_formula_unit": 3.0, "formation_energy_with_spin_orbit_eV_per_atom": -1.531, "band_gap_with_spin_orbit_eV": 0.84, "dimensions_of_bonding": 2, "is_polar": false, "nearest_neighbours_Å": {"Cu–Cl": 2.31, "Pu–Cl": 2.53}, "neighbours": {"Cu": "6 Cl (4 at 2.31 and 2 at 2.78 Å) [CuCl₆ octahedron, uneven bonds]", "Pu": "6 Cl (2 at 2.53 and 4 at 2.65 Å) [PuCl₆ octahedron, angles 77 to 103°]", "Cl1": "1 Pu at 2.53 Å and 1 Cu at 2.78 Å", "Cl2": "1 Cu at 2.31 Å and 1 Pu at 2.65 Å"}, "shortest_distances_of_other_pairs_Å": {"Cu–Pu": 3.67}, "lowest_mixture_of_other_formulas": [{"formula": "PuCl4", "space_group": "C2/c", "share_of_atoms": 0.625, "formation_energy_eV_per_atom": -2.061, "structure_is_by_analogy": true}, {"formula": "CuCl2", "space_group": "C2/m", "share_of_atoms": 0.375, "formation_energy_eV_per_atom": -0.754, "structure_is_from": "the Materials Project"}], "energy_above_that_mixture_meV_per_atom": 52}, "notes_on_the_results": {"notes": ["Through its 6 Cl, Cu shares edges with 2 Pu, and corners with 2 Pu. Through its 6 Cl, Pu shares edges with 2 Cu, and corners with 2 Cu.", "The strongest bonds, judged by their lengths, form layers, and the shortest contact between those is Cl–Cl at 3.62 Å.", "The formation energy is relative to Cu's fitted energy, distorted δ-Pu (not its usual form, antiferromagnetic in r²SCAN+rVV10, unlike the real metal) and Cl₂'s fitted energy.", "Occupations of the d shells' natural orbitals, out of 1 for each spin, with U = 3 eV on Cu: Cu, majority 1.00 × 3, 0.99 × 2 and minority 1.00 × 3, 0.99, 0.46.", "The electrons with a U may settle in several states, and this is the lowest that a search found in this cell.", "The band gap is indirect, from the zone-boundary point k = (0, 0, 0.5) to a point near k = (0, 0.67, 0.5). Both edges of the gap belong to the majority spin. The least direct gap within one spin lies at a point near k = (0, 0.62, 0.5). r²SCAN puts the filled 5f levels of plutonium too high and the empty ones too low, so the real gap may be much wider than r²SCAN's, as it was by 1.5 to 2 eV in our tests of three dioxides. Here k is in the reciprocal axes of the conventional cell."]}, "run_times": {"relaxation_and_ground_state": ["The learned potential PET-OMat, first guess at the structure, which DFT may not use (8 atoms): 9 s on 4 vCPUs (AMD EPYC).", "r²SCAN+U+rVV10 single point, 11 runs (spin-polarised): from 23 s (8 atoms, 45 k-points, light settings) to 96 s (8 atoms, 40 k-points) on 4 vCPUs (Intel Xeon), summing to 9.8 min.", "r²SCAN+U+rVV10 single point, 12 runs (spin-polarised, light settings): from 23 s (8 atoms, 5×5×5 k-mesh) to 46 s (16 atoms, 32 k-points) on 16 vCPUs (Intel Xeon), summing to 6.7 min.", "r²SCAN+U+rVV10 search for the lowest filling of the orbitals, 2 runs (8 atoms, 18 k-points, spin-polarised, light settings): 50 to 76 s each on 4 vCPUs (Intel Xeon).", "r²SCAN+U+rVV10 relaxation, 5 runs (spin-polarised): from 51 s (8 atoms, 100 k-points, 2 steps) to 3.1 min (8 atoms, 100 k-points, 13 steps) on 16 vCPUs (Intel Xeon), summing to 11 min.", "r²SCAN+U+rVV10 single point with band energies, 3 runs (8 atoms, 192 k-points, spin-polarised): from 38 s (bands at 58 k-points) to 54 s (bands at 186 k-points) on 16 vCPUs (Intel Xeon), summing to 2.4 min.", "r²SCAN+U+rVV10 single point with band energies (8 atoms, 63 k-points, bands at 19 k-points, spin-polarised): 2.0 min on 4 vCPUs (Intel Xeon).", "r²SCAN+U+rVV10+SOC single point with band energies, 2 runs (8 atoms, 63 k-points): 2.2 min (bands at 19 k-points) and 4.2 min (with a search for the band edges over many further k-points) on 16 vCPUs (Intel Xeon).", "Together these used 7.9 vCPU-hours."]}}